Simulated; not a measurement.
{"property": "formation energy and charge levels of a defect in a 2D semiconductor or insulator", "host": "monolayer MoSe₂ (2H)", "formula": "MoSe2", "defect": "an adatom of P", "symbol": "P_ad", "series": ["Adatoms on monolayer MoSe₂, with what is put in changing", "Monolayers with P as an adatom, with the host changing"], "method": "Plane-wave PAW DFT in our DFT code, on a free-standing monolayer that repeats only in its plane, with no symmetry and no vibrations. r²SCAN+rVV10 made 95 rough relaxations in a cell of 48 sites at one k-point, from different sites, remade bonds, random moves and net spins, and from the lowest neutral shapes among 120 relaxations in the learned potential PET-MAD and in another. r²SCAN+rVV10 relaxed the lowest few at each charge in the main cell of 108 sites at Γ, and HSE06, which has no dispersion here, relaxed the lowest few of those, and each charge's shape at the next. r²SCAN+rVV10 also tried HSE06's lowest. rev-vdW-DF2 relaxed only r²SCAN+rVV10's lowest, or failing that HSE06's. Each of these three functionals has its own lattice, which is held. Forces were brought under 0.025 eV/Å. The charges from −2 to +2 were tried. The screened hybrid is a single point on HSE06's structure. It is r²SCAN with a share of exact exchange that follows the sheet's calculated screening, from 6% at short range to 100% at long range. Spin–orbit coupling is only in the values that name it, which are single points with any moment along the normal. Each listed charge's lowest state in the main cell was tested by our DFT code's search for lower electronic states. A charged cell is corrected to a lone defect by our own form of the dielectric-slab correction (after Komsa and others, Phys. Rev. X 4, 031044), with r²SCAN+rVV10's static polarisabilities and the far atoms' potentials.", "lab_check_and_known_error": "This kind missed its lab check for levels, sites and ionisation energies, and passed it for the type of doping. The levels were measured by tunnelling in Mo and W dichalcogenides on substrates, while these sheets are free, and are themselves uncertain by 0.1 to 0.35 eV. With spin–orbit shifts added, HSE06's one-electron levels missed 21 measured depths by 0.30 eV on average (14% of the gap, against a mark of 10%), mostly by being shallower, and ordered 87% of clearly different pairs rightly. Its charge transition levels missed 12 by 0.29 eV (15%), the screened hybrid's by 0.27 (14%), and both ordered only 55% rightly. HSE06 had the measured type of doping in 24 of 26 cases, and the site, shape or spin in 10 of 14, some of them measured on thicker crystals, and two hosts' ionisation energies missed by 3% on average. Before doubtful measurements were set aside those were 25 of 29, 10 of 15 and, for three hosts, 6%. No formation energy was checked against a measurement. In r²SCAN+rVV10, and mostly in Mo and W dichalcogenides, a cell about twice as large moved formation energies and levels by 0.02 eV on average (under 1% of the mean energy or gap), though a shallow carrier's can move by 0.2. In that functional VASP repeated 49 formation energies to 0.02 eV on average (0.7% of their mean size), and 99 levels to under 0.01 eV (0.3% of the gap). In 59 cases from across this kind, a search with three times the starts found an HSE06 state that was over 0.1 eV lower (4% of a typical gap) at 10 of 195 charges, by up to 0.85 eV, though at none in a Mo or W dichalcogenide.", "definitions": "A defect counts as named while its guests stay near their sites and no other atom leaves its own by most of a bond. Other defects of the same atoms, such as swaps, weren't searched in full. Charge transition levels are thermodynamic, between the lowest shapes and spins found at each charge, and include the weakly screened energy of charging a sheet in vacuum. Of the band gaps, only the screened hybrid's and G₀W₀'s have that energy too, so a level just beyond another method's edge (a negative depth) can be inside a free sheet's gap. The screened hybrid's depths can be a few tenths of an eV too large, as its gap is mostly wider than G₀W₀'s and lacks spin–orbit coupling. A substrate or a dielectric would narrow the gap, and make donors and acceptors shallower. A carrier spreads over the cell if its mean weight on the outer half of the atoms is over 60% of that on all. A charge that is only such a carrier isn't counted, and a method that doesn't hold a charge has no value for its levels. A defect that is positive at mid-gap acts as a donor, and one that is negative as an acceptor, while a neutral one may still be a deep trap. There two charges are given where a level lies within 0.1 eV, and a neutral defect's spread carrier counts as given up. The screening length is 2π times the in-plane polarisability. One-electron levels are Kohn–Sham eigenvalues above that method's valence band, aligned by the far atoms with no charge correction. They're among the ten bands on either side of the last filled one, less those that spread over the cell. Without spin or spin–orbit coupling each holds two electrons. HSE06's solid reservoirs have r²SCAN+rVV10's cells, which are scaled to its own minimum unless they hold layers, chains or molecules. In a limit that is rich in one of the host's elements, the monolayer sets the other's, and no further compound is considered. A method in which the monolayer is unstable against its elements has no such limits. Heights count from the bent sheet, and nearest atoms are in Å from the defect's middle, with z along the normal. Moments are Hirshfeld's. A small v is a vacancy.", "notes": ["In HSE06 and r²SCAN+rVV10 neutral P_ad is metastable, since the same atoms are lower as another defect, which is described at the end. No barrier between them was calculated, and no other neutral value is of that form.", "At the charge +2, HSE06 didn't hold a further hole at the defect.", "At the charge -2, r²SCAN+rVV10 didn't hold a further electron at the defect."], "host_values": {"lattice_constants_Å": {"HSE06": [3.281], "r²SCAN+rVV10": [3.304], "rev-vdW-DF2": [3.304]}, "bonds_in_HSE06_Å": {"Mo–Se": [2.51]}, "band_gap_eV": {"HSE06": 1.98, "screened hybrid": 2.44, "r²SCAN+rVV10": 1.57, "rev-vdW-DF2": 1.49, "r²SCAN+rVV10 with spin–orbit coupling": 1.46, "G₀W₀ from r²SCAN, on HSE06's structure": 2.18}, "valence_band_from_the_vacuum_eV": {"HSE06": -5.72, "screened hybrid": -5.99, "r²SCAN+rVV10": -5.58, "rev-vdW-DF2": -5.53, "r²SCAN+rVV10 with spin–orbit coupling": -5.48}, "static_screening_length_in_r²SCAN+rVV10_Å": 49.5, "carriers_trapped_by_the_perfect_sheet": {"about": "In the same cells and methods, the sheet with no defect was searched for a pair of holes or of electrons that traps itself, from joined atoms and broken bonds, and in HSE06 for a single carrier, from a few distortions. A positive depth means that they are lower trapped than in the band, and a negative one that the state is metastable. No barrier to trapping was calculated, and none of this was checked against a measurement.", "states": [{"carriers": "an electron", "structure_in_HSE06": "No bond is made or broken. The largest moment is 0.53 μB, on Mo.", "transition": "(0/-1)", "below_the_conduction_band_eV": {"HSE06": -0.29, "screened hybrid": -0.07}}]}, "formation_energy_eV_per_formula_unit": {"HSE06": -2.31, "r²SCAN+rVV10": -2.05, "rev-vdW-DF2": -1.85}}, "formation_energy_when_neutral_eV": {"caution": "Some of these results are doubtful; see the notes after them.", "from black P": {"HSE06": 3.11, "r²SCAN+rVV10": 3.02, "rev-vdW-DF2": 2.97}, "notes_on_the_results": {"caution": ["At the charge 0 the same atoms were 2.0 eV lower as another defect, in HSE06, which isn't counted."]}}, "energy_released_as_the_free_neutral_atom_joins_the_sheet_eV": {"HSE06": 0.23, "r²SCAN+rVV10": 0.53, "rev-vdW-DF2": 0.68}, "charge_with_the_Fermi_level_at_mid_gap": {"HSE06": "0", "screened hybrid": "0", "r²SCAN+rVV10": "0", "rev-vdW-DF2": "0"}, "charges_stable_within_the_gap": {"HSE06": [1, 0, -1], "screened hybrid": [1, 0, -1]}, "charge_transition_levels": [{"transition": "(+1/0)", "caution": "Some of these results are doubtful; see the notes after them.", "from_the_vacuum_eV": {"HSE06": -5.33, "screened hybrid": -5.38, "r²SCAN+rVV10": -5.41, "rev-vdW-DF2": -5.48, "r²SCAN+rVV10 with spin–orbit coupling": -5.41}, "above_the_valence_band_eV": {"HSE06": 0.39, "screened hybrid": 0.6, "r²SCAN+rVV10": 0.17, "rev-vdW-DF2": 0.06, "r²SCAN+rVV10 with spin–orbit coupling": 0.07}, "below_the_conduction_band_eV": {"HSE06": 1.59, "screened hybrid": 1.83, "r²SCAN+rVV10": 1.4, "rev-vdW-DF2": 1.44, "r²SCAN+rVV10 with spin–orbit coupling": 1.39}, "notes_on_the_results": {"caution": ["At the charge 0 the same atoms were 2.0 eV lower as another defect, in HSE06, which isn't counted."]}}, {"transition": "(0/-1)", "caution": "Some of these results are doubtful; see the notes after them.", "from_the_vacuum_eV": {"HSE06": -4.0, "screened hybrid": -4.08, "r²SCAN+rVV10": -4.15, "rev-vdW-DF2": -4.33, "r²SCAN+rVV10 with spin–orbit coupling": -4.15}, "above_the_valence_band_eV": {"HSE06": 1.72, "screened hybrid": 1.91, "r²SCAN+rVV10": 1.43, "rev-vdW-DF2": 1.2, "r²SCAN+rVV10 with spin–orbit coupling": 1.33}, "below_the_conduction_band_eV": {"HSE06": 0.26, "screened hybrid": 0.53, "r²SCAN+rVV10": 0.14, "rev-vdW-DF2": 0.29, "r²SCAN+rVV10 with spin–orbit coupling": 0.13}, "notes_on_the_results": {"caution": ["At the charge 0 the same atoms were 2.0 eV lower as another defect, in HSE06, which isn't counted."]}}], "agreement_of_the_methods": "HSE06, r²SCAN+rVV10 and rev-vdW-DF2 agree on the sign of the formation energy from the elements, and span 0.14 eV, or 5% of the largest. HSE06, screened hybrid, r²SCAN+rVV10 and rev-vdW-DF2 agree on its charge at mid-gap. From the vacuum, the 4 functionals' (+1/0) levels span 0.15 eV, or 8% of HSE06's gap. From the vacuum, the 4 functionals' (0/-1) levels span 0.33 eV, or 17% of HSE06's gap.", "states": [{"charge": 1, "method": "HSE06", "net_spin_μB": 2, "structure": "One P lies 2.15 Å beyond the sheet's outer plane of atoms, in line with a site of Se along the normal, with 1 Se at 2.23 Å.", "largest_moments_μB": ["P 1.61", "Se 0.09", "Mo 0.08", "Mo 0.08", "Mo 0.08"], "Bader_charges_e": ["P +0.35"], "one_electron_levels_in_the_gap_eV": {"HSE06": ["1.84: up, empty, 45% on Mo, 35% on Se, 19% on P", "0.93 (×2): down, empty, 64% on P, 19% on Mo, 17% on Se"], "r²SCAN+rVV10 with spin–orbit coupling": ["0.43 (×2): empty", "1.35: empty"]}, "charge_correction_eV": 0.79, "nearest_atoms": ["P 0.00 0.00 3.82", "Se 0.00 0.00 1.59", "Se -1.65 2.87 1.67", "Se -3.31 0.00 1.67", "Se 1.66 2.87 1.67", "Se -1.65 -2.88 1.67", "Se 3.32 0.00 1.67", "Se 1.66 -2.88 1.67"], "next_states_found": [{"higher_by_eV": {"HSE06": 0.13}, "net_spin_μB": 0, "structure": "One P lies 1.68 Å beyond the sheet's outer plane of atoms, bridging two atoms, with 2 Se at 2.29 Å."}]}, {"charge": 0, "method": "HSE06", "net_spin_μB": 1, "structure": "One P lies 2.13 Å beyond the sheet's outer plane of atoms, in line with a site of Se along the normal, with 1 Se at 2.17 Å.", "largest_moments_μB": ["P 0.80", "Mo 0.13"], "Bader_charges_e": ["P +0.05"], "one_electron_levels_in_the_gap_eV": {"HSE06": ["0.32: up, filled, 60% on P, 23% on Mo, 17% on Se", "0.60: down, filled, 62% on P, 21% on Mo, 17% on Se", "1.71: down, empty, 43% on P, 33% on Mo, 24% on Se"], "r²SCAN+rVV10 with spin–orbit coupling": ["0.28: filled", "0.52: filled", "1.14: empty"]}, "nearest_atoms": ["P 0.00 0.00 3.77", "Se -0.08 -0.05 1.60", "Se 1.58 2.80 1.66", "Se 3.23 -0.05 1.66", "Se -1.71 2.80 1.66", "Se 1.57 -2.89 1.65", "Se -3.36 -0.04 1.65", "Se -1.71 -2.90 1.65"], "next_states_found": [{"higher_by_eV": {"HSE06": 0.2}, "net_spin_μB": 3, "structure": "One P lies 3.40 Å beyond the sheet's outer plane of atoms, in line with a site of Mo along the normal, with 3 Se at 3.89 Å. No covalent bond's length joins the P to the sheet."}]}, {"charge": -1, "method": "HSE06", "net_spin_μB": 0, "structure": "One P lies 2.10 Å beyond the sheet's outer plane of atoms, in line with a site of Se along the normal, with 1 Se at 2.09 Å.", "Bader_charges_e": ["P -0.06"], "one_electron_levels_in_the_gap_eV": {"HSE06": ["0.99 (×2): filled, 55% on P, 26% on Mo, 19% on Se"], "r²SCAN+rVV10 with spin–orbit coupling": ["0.86 (×4): filled"]}, "charge_correction_eV": 0.83, "nearest_atoms": ["P 0.00 0.00 3.72", "Se 0.00 0.00 1.63", "Se 1.62 -2.83 1.64", "Se 3.26 0.01 1.64", "Se -1.63 -2.83 1.64", "Se 1.63 2.82 1.64", "Se -3.26 0.01 1.64", "Se -1.64 2.82 1.64"]}], "lowest_neutral_shapes_of_the_search": [{"method": "r²SCAN+rVV10, roughly, in the small cell", "above_the_lowest_eV": 0.0, "net_spin_μB": 1, "structure": "One P lies 2.12 Å beyond the sheet's outer plane of atoms, in line with a site of Se along the normal, with 1 Se at 2.17 Å."}, {"method": "r²SCAN+rVV10, roughly, in the small cell", "above_the_lowest_eV": 0.34, "net_spin_μB": 3, "structure": "One P lies 3.01 Å beyond the sheet's outer plane of atoms, in line with a site of Mo along the normal, with 3 Se at 3.56 Å. No covalent bond's length joins the P to the sheet."}, {"method": "r²SCAN+rVV10, roughly, in the small cell", "above_the_lowest_eV": 0.92, "net_spin_μB": 1, "structure": "One P lies 1.39 Å beyond the sheet's outer plane of atoms, bridging two atoms, with 2 Se at 2.26 Å and 1 Mo at 3.02 Å."}], "the_same_neutral_atoms_as_another_defect": {"lower_by_eV": {"HSE06": 1.98, "r²SCAN+rVV10": 1.94}, "method": "HSE06", "net_spin_μB": 1, "structure": "One Se lies 1.92 Å outwards and 0.07 Å sideways from a site of Se, with 1 P at 2.12 Å. From it, that site's other neighbours are 3 Mo at 4.05 and 4.08 (×2) Å. One P lies 0.20 Å inwards and 0.06 Å sideways from a site of Se, with 1 Se at 2.12 Å and 3 Mo at 2.38, 2.42 and 2.44 Å."}, "run_times": ["r²SCAN+rVV10 single point in our DFT code (48 atoms): 16 s on 4 vCPUs (AMD EPYC).", "r²SCAN+rVV10 rough relaxations of the search, up to eight in turn, in our DFT code, 19 runs (49 atoms): 174 to 8,064 s each on 4 vCPUs (AMD EPYC, Intel Xeon).", "relaxations with a learned potential, and not DFT (49 atoms): 8 s on one shared H100.", "relaxations with the learned potential PET-MAD, and not DFT (49 atoms): 63 s on 16 vCPUs (Intel Xeon).", "r²SCAN+rVV10 single point in our DFT code, 5 runs (108 to 109 atoms): 37 to 331 s each on 16 vCPUs (AMD EPYC, Intel Xeon).", "r²SCAN+rVV10 relaxation in our DFT code, 11 runs (109 atoms): 113 to 340 s each on 16 vCPUs (AMD EPYC, AMD EPYC 9755, Intel Xeon).", "HSE06 single point in our DFT code (108 atoms): 18 s on one H200.", "HSE06 relaxation in our DFT code, 7 runs (109 atoms): 263 to 1,186 s each on 16 vCPUs (AMD EPYC 9R45, Intel Xeon, Intel Xeon 6975P-C).", "r²SCAN+rVV10 search for a lower electronic state in our DFT code, 5 runs (109 atoms): 408 to 1,704 s each on 16 vCPUs (AMD EPYC, Intel Xeon).", "HSE06 search for a lower electronic state in our DFT code, 5 runs (109 atoms): 39 to 88 s each on one H100.", "screened hybrid single point in our DFT code (108 atoms): 23 s on one H200.", "screened hybrid single point with a search for a lower electronic state in our DFT code, 3 runs (109 atoms): 52 to 188 s each on one H100.", "rev-vdW-DF2 single point in our DFT code (108 atoms): 30 s on 16 vCPUs (AMD EPYC).", "rev-vdW-DF2 relaxation with a search for a lower electronic state in our DFT code, 3 runs (109 atoms): 112 to 929 s each on 16 vCPUs (Intel Xeon).", "r²SCAN+rVV10 spin–orbit single point in our DFT code (108 atoms): 14 s on one H200.", "r²SCAN+rVV10 spin–orbit single point with a search for a lower electronic state in our DFT code, 3 runs (109 atoms): 21 to 80 s each on one H100."]}